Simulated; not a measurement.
{"formula": "SrAu4Zn", "space_group": "C2/m", "property": "band gap", "method": {"name": "HSE06, without phonons or spin–orbit coupling", "program": "dft", "known_error": "In our tests HSE06 closed several narrow gaps, of up to 0.3 eV, and an optical one of 0.75 eV. A zero can also be false where the real crystal has a lower symmetry."}, "values": {"band_gap_eV": 0.0, "band_gap_with_spin_orbit_eV": null}, "structure": {"cell": {"a": 10.39, "b": 7.192, "c": 7.179, "beta": 108.8}, "sites": [["Sr", "4i", 0.1751, 0, 0.7836], ["Au", "4g", 0, 0.3028, 0], ["Au", "4i", 0.1548, 0, 0.2129], ["Au", "8j", 0.1148, 0.2957, 0.4371], ["Zn", "4i", 0.4049, 0, 0.2473]], "relaxed_in": "r²SCAN", "starting_structure": "a calculated one from the Alexandria database"}, "ground_state": {"method": "r²SCAN", "program": "dft", "energy_above_hull_meV_per_atom": 52, "band_gap_eV": 0.0, "band_gap_with_spin_orbit_eV": 0.0, "magnetic_order": "none"}, "notes_on_the_results": {"notes": ["HSE06 with spin–orbit coupling wasn't run, since so plain a metal would have no gap with it either."]}, "run_times": {"this_property": ["HSE06 single point with band energies (12 atoms, 75 k-points, bands at 14 k-points): 73 s on 16 vCPUs (Intel Xeon)."]}}